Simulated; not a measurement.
{"formula": "BaIr2O6", "space_group": "P-31m", "property": "effective masses", "method": {"name": "HSE06 without spin–orbit coupling or phonons, as the bare bands' conductivity masses, averaged over each edge's carriers at 300 K", "program": "dft"}, "notes": ["Holes at 300 K, from the DFT code's levels in HSE06, without spin–orbit coupling, which isn't set up here for magnets. The sums are on a k-mesh of 600 points, which is filled where there are carriers. HSE06's levels were found at 102 distinct points, and give a gap of 1.38 eV.", "Spin–orbit coupling on its heavy atoms can change the masses markedly.", "The remaining notes are on the crystal's structure and ground state.", "Without a U, r²SCAN can turn an insulating oxide or halide with moments into a metal.", "r²SCAN can give a metal moments that are too large, or that the real one lacks, and can choose the wrong order."], "caution": "Some of these results are doubtful; see the notes after them.", "values": {"electron_mass_mₑ": 1.5, "electron_mass_in_the_lightest_direction_mₑ": 1.2, "electron_mass_in_the_heaviest_direction_mₑ": 3.1, "electron_density_of_states_mass_mₑ": 2.4, "effective_density_of_conduction_states_at_300_K_per_cm3": 9.2e+19, "hole_mass_mₑ": 5.1, "hole_mass_in_the_lightest_direction_mₑ": 2.5, "hole_mass_in_the_heaviest_direction_mₑ": 11, "hole_density_of_states_mass_mₑ": 11, "effective_density_of_valence_states_at_300_K_per_cm3": 9.1e+20}, "structure": {"cell": {"a": 5.315, "c": 5.557}, "sites": [["Ba", "1a", 0, 0, 0], ["Ir", "2d", "1/3", "2/3", 0.5], ["O", "6k", 0.3948, 0, 0.3066]], "relaxed_in": "r²SCAN", "starting_structure": "a calculated one from the Open Quantum Materials Database"}, "ground_state": {"method": "r²SCAN", "program": "dft", "energy_above_hull_meV_per_atom": 20, "magnetic_order": "antiferromagnetic"}, "notes_on_the_results": {"notes": ["Electrons at 300 K, from the DFT code's levels in HSE06, without spin–orbit coupling, which isn't set up here for magnets. The sums are on a k-mesh of 9,000 points, which is filled where there are carriers. HSE06's levels were found at 330 distinct points, and give a gap of 1.38 eV.", "Over all their valleys, the conductivity mass is 1.16 mₑ in the ab plane and 3.11 along c, with a harmonic mean of 1.47. The density-of-states mass is 2.38 mₑ, and so the complexity factor is 2.1, which is that mass over the conductivity mass's harmonic mean in all three directions, both unrounded, to the power 3/2. Somewhere among the calculated states within 0.1 eV of the edge, the band meets the next of its spin.", "The magnetic cell is twice as large as the crystal's primitive cell. That folds the bands, so the next band can be the same one, brought from another wavevector.", "In these bands the largest site moment is 0.72 μB, against r²SCAN's 0.40 μB. The masses are averaged over any magnetic domains, with the moments held in their order, which a real crystal may have lost at 300 K.", "Over all their valleys, the conductivity mass is 11.0 mₑ in the ab plane and 2.47 along c, with a harmonic mean of 5.11. The density-of-states mass is 10.9 mₑ, and so the complexity factor is 3.1, which is that mass over the conductivity mass's harmonic mean in all three directions, both unrounded, to the power 3/2. Among the calculated states within 0.1 eV of the edge, the next band of its spin lies at least 0.06 eV lower at the same wavevector.", "HSE06 can hold up moments and open a false gap in a compound of a 4d or 5d metal that is really a metal, as many ruthenates and molybdates are.", "Real carriers in bands so narrow often hop as small polarons, which are left out.", "The remaining notes are on the crystal's structure and ground state.", "Spin–orbit coupling takes the ground state's density of states at the Fermi level from 0.10 to 0.03 per eV per atom.", "The moments vanish in a run with spin–orbit coupling, so the magnetic order that is given may exist only without it."], "on_the_method": {"known_error": "We have no test on magnets or on bands so narrow, and in our tests on 15 crystals without moments and with gaps over 1 eV, HSE06's electron masses were typically 10% from the measured ones, while holes' are less sure."}}, "run_times": {"this_property": ["HSE06 single point with band energies, 63 runs (18 atoms, 75 k-points, spin-polarised): from 4.1 min (bands at 4 k-points) to 20 min (bands at 6 k-points) on 16 vCPUs, summing to 8.8 h."]}}